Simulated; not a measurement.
{"formula": "Zr2MnGa", "space_group": "P4/mmm", "property": "magnetic ground state among collinear orders", "method": {"name": "r²SCAN", "program": "dft", "known_error": "On metals of V to Ni other than oxides and halides in our tests, it told rightly whether a magnet has a net moment or is an antiferromagnet in 82 of 96, made strong magnets' net moments 14% too large on average, and gave moments to 13 of 22 that have no magnetic order. Its competing phases and elements may have used any of our builds. Put on one zero, their energies agreed within 0.13 meV per atom in nine of ten, but about one magnetic run in fifty ended in another state."}, "notes": ["The moments are spins alone, and a site's is that within a sphere whose radius is about 0.4 of its atom's shortest bond.", "Plain r²SCAN's moments in the antiferromagnetic metals that we tested were about right where the measured ones are large, but 1 to 2 μB too high where those are about 2 μB or less. Plain r²SCAN also gives moments, small or large, to many metals that have no magnetic order."], "caution": "Some of these results are doubtful; see the notes after them.", "values": {"magnetic_order": "antiferromagnetic", "kind_of_order_is_decided_in_this_method": true, "net_moment_μB_per_formula_unit": 0.0, "site_moments_μB": {"Zr": [0.39, -0.39], "Mn": [3.73, -3.73]}, "list_of_orders": [{"order": "the ground state's order (spins opposed in none of the Mn–Mn pairs at 3.10 Å, none at 4.38 Å and all at 7.92 Å)", "energy_meV_per_magnetic_atom": -51}, {"order": "parallel spins", "energy_meV_per_magnetic_atom": 0}, {"order": "spins opposed in half of the Mn–Mn pairs at 3.10 Å, all at 4.38 Å and none at 7.92 Å", "energy_meV_per_magnetic_atom": 150}, {"order": "spins opposed in half of the Mn–Mn pairs at 3.10 Å, all at 4.38 Å and all at 7.92 Å", "energy_meV_per_magnetic_atom": 151}, {"order": "spins opposed in all of the Mn–Mn pairs at 3.10 Å, none at 4.38 Å and all at 7.92 Å", "energy_meV_per_magnetic_atom": 218}]}, "structure": {"cell": {"a": 3.11, "c": 7.83}, "sites": [["Zr", "2g", 0, 0, 0.2522], ["Mn", "1c", 0.5, 0.5, 0], ["Ga", "1d", 0.5, 0.5, 0.5]], "relaxed_in": "r²SCAN", "starting_structure": "a calculated one from the Alexandria database"}, "ground_state": {"method": "r²SCAN", "program": "dft", "energy_above_hull_meV_per_atom": 142}, "notes_on_the_results": {"notes": ["By their coarse meshes of k-points, the list's energies can be several meV off.", "The crystal's relaxation moved far from the starting structure.", "Spins are parallel out to 6.95 Å, and opposed in all of the Mn–Mn pairs at 7.83 Å and in all at 8.42 Å. The spins form alternating (001) layers, 7.8 Å apart.", "This is the lowest state found from 12 collinear starts. The list's distances and energies, per Mn, are from rougher runs with fewer k-points, on the structure relaxed from parallel spins. With the two compared states relaxed and with the full k-points, this state lies 56 meV per Mn below parallel spins. The list leaves out further states, from +172 up."]}}